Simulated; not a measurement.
{"step": "SiIOC(CH3)(CHC(CH3)(O))* → acac* + SiI*", "abbreviations": {"acac": "acetylacetonate, C5H7O2"}, "face": "MnP-type RhSi(011)", "about": "Part of a network of reactions for the thermal atomic layer deposition of RhSi on itself. The slab was cut from the crystal at rev-vdW-DF2's lattice (a = 5.570, b = 3.107, c = 6.393 Å), and is 7.0 Å thick, with its lowest 50% of atoms held and Si outermost. In rev-vdW-DF2 it had the lowest surface energy of 38 endings of 9 low-index faces that aren't polar, each in its smallest cell, at chemical potentials midway between those of the film's equilibria with its two neighbouring solids. In rev-vdW-DF2's tests of this slab with Cl, CO and an adatom, a finer k-mesh than the energies' moved an energy of adsorption by up to 0.02 eV (1.2%), and more held layers by 0.05 eV (3.8%), where the percentages are of those energies' mean size. The film is taken to be this form of the crystal, though it may grow in another, or be amorphous.", "method": "Plane-wave PAW DFT in our DFT code. rev-vdW-DF2 made the structures and vibrations, from starts that learned potentials proposed, and r²SCAN+rVV10, optB88-vdW and RPBE are single points on those structures. optB88-vdW is close kin to rev-vdW-DF2, so their agreement shows little, and RPBE has no dispersion, so it binds large fragments too weakly. A star marks what is adsorbed. Each fragment is alone in its cell on a clean face, where a film that grows is crowded and rough. Energies are electronic, with no zero-point energy unless they say so. The slab is Rh48Si48, with its lowest 48 atoms held, in a cell of 1.58 nm² by 25 Å, with a dipole correction. Its k-mesh is 2×2 shifted for structures and 2×2 shifted for energies, which are extrapolated from a Gaussian smearing of 0.2 eV. Each energy had a search for lower electronic states. rev-vdW-DF2's also tested for a magnet, and the other methods have spin only where it found one. Wavenumbers are with the slab held still, so by the reduced mass the stretch of a bond to one of its atoms is too low, by up to about half where that atom is much the lighter. Reactants and products are each at their lowest found, and apart, from runs that aren't among those timed here. Atoms count as bonded within 1.22 times the sum of their covalent radii plus 0.1 Å, and hollows of different stacking aren't told apart.", "search": "The learned potential PET-MAD began 18 scans and 40 guesses with the bonds half made, and refined the lowest, which it also tried at 24 other places. Another learned potential climbed from 32 copies of the lowest tops. DFT tried 4 of the lowest paths, and a lower one may exist. Moves between sites and conformers are taken to be faster than the step. One calculator jumped between all these structures, which is the likely cause of any warning on its trajectory's energy.", "known_errors": ["Against 15 barriers of small molecules on Ru, Rh, Ir and NiAl, derived from measurements (three are those of functionals that match molecular beams, one of them RPBE), the mean absolute error was 0.41 eV (46% of the mean size) in rev-vdW-DF2, 0.50 (55%) in r²SCAN+rVV10, 0.35 (39%) in optB88-vdW and 0.16 (18%) in RPBE. On average rev-vdW-DF2 put the 7 from the gas 0.56 eV (77%) too low, the 5 splittings on the surface 0.29 eV (31%) too low and the 3 recombinations 0.28 eV (22%) too high. In rev-vdW-DF2, 29 differences between them of over 0.2 eV (0.87 on average) were 58% off, and 86% had the right sign. So rev-vdW-DF2 missed our pass mark (0.2 eV and 25%, with differences under 50% off and 85% right in sign). RPBE met it. Trends between faces are barely tested. No measured case had a halogen, a precursor or a large ligand, or was on Mo or a silicide.", "A random 162 steps were searched again on PET-MAD alone, about three times as hard and from another seed. In rev-vdW-DF2 its top was over 0.1 eV lower (about 14% of a typical barrier) in 24, and that much higher in 11. Only 10 of the lower ones were converged saddles that lead to the products, and those were at most 0.5 eV lower.", "As a test of the program alone, VASP made r²SCAN+rVV10 single points on the same structures for 1099 steps of smaller fragments without spin. Its barriers differed from our DFT code's by a mean 0.004 eV (0.6% of their mean size), and by at most 0.03."], "outcome": "The top is a saddle that was converged on DFT's forces, with a negative curvature along its mode. DFT relaxations from its two sides gave the structures before and after it. Those could stop at 0.05 eV/Å, so either may be a shelf and no true minimum.", "top_above_the_reactants_eV": {"rev-vdW-DF2": 1.41, "r²SCAN+rVV10": 1.59, "optB88-vdW": 1.38, "RPBE": 1.06, "range": "0.53 eV, 39% of their mean size (0.21 eV without RPBE)"}, "reaction_energy_eV": {"rev-vdW-DF2": 0.97, "r²SCAN+rVV10": 1.04, "optB88-vdW": 1.07, "RPBE": 0.78, "range": "0.29 eV, 30% of their mean size (0.10 eV without RPBE)", "signs": "agree"}, "rates": {"about": "By transition-state theory, at kT/h over the highest in free energy of the top and the two sides, with no tunnelling, diffusion or count of equivalent paths. Where two fragments meet, a constant is per site, and is to be multiplied by both coverages. The adsorbate's atoms vibrate harmonically on a rigid slab, with imaginary modes and those under 50 cm⁻¹ raised to that, which understates the entropy of what is loosely bound.", "°C": [200, 300, 400], "forward": {"rev-vdW-DF2_zero_point_change_to_the_top_eV": -0.06, "rev-vdW-DF2_prefactor_over_the_top_at_300_°C_per_s": "1.7e+14", "log10_rate_constant_per_s": {"rev-vdW-DF2": [-0.3, 2.3, 4.2], "r²SCAN+rVV10": [-2.2, 0.8, 2.8], "optB88-vdW": [0.1, 2.7, 4.4], "RPBE": [3.5, 5.5, 6.8], "range": [5.7, 4.7, 4.0], "range_without_RPBE": [2.3, 1.9, 1.6]}}, "backward": {"rev-vdW-DF2_zero_point_change_to_the_top_eV": -0.03, "rev-vdW-DF2_prefactor_over_the_top_at_300_°C_per_s": "2.9e+14", "log10_rate_constant_per_s": {"rev-vdW-DF2": [10.0, 10.9, 11.5], "r²SCAN+rVV10": [8.9, 9.9, 10.7], "optB88-vdW": [11.4, 12.0, 12.5], "RPBE": [11.8, 12.3, 12.7], "range": [2.9, 2.4, 2.0], "range_without_RPBE": [2.5, 2.1, 1.8]}}}, "in_rev-vdW-DF2": {"apart": {"SiIOC(CH3)(CHC(CH3)(O))*": "O to 1 Si; C to 1 Si; Si to 2 Rh; I to 1 Rh", "acac*": "O to 1 Si (×2); C to 1 Rh (×2)", "SiI*": "Si to 3 Rh and 2 Si"}, "along_the_path": {"before": {"eV_against_the_top_on_the_structures_mesh": -1.38, "parting_O14–Si15_Å": 1.65, "bonded": "O to 1 Si; C to 1 Si; Si to 2 Rh; I to 1 Rh"}, "top": {"eV_against_the_top_on_the_structures_mesh": 0.0, "parting_O14–Si15_Å": 2.2, "bonded": "O to 1 Si (×2); Si to 2 Rh"}, "after": {"eV_against_the_top_on_the_structures_mesh": -0.38, "parting_O14–Si15_Å": 3.1, "bonded": "O to 1 Si (×2); Si to 2 Rh; I to 2 Rh"}}, "at_the_top": {"bonds_to_the_slab_Å": {"O6–Si(s)": [1.73], "O14–Si(s)": [1.85], "Si15–Rh(s)": [2.32, 2.32]}, "own_bonds_Å": {"C1–C5": 1.49, "C5–O6": 1.32, "C5–C7": 1.4, "C7–C9": 1.39, "C9–C10": 1.49, "C9–O14": 1.35, "O14–Si15": 2.2, "Si15–I16": 2.51}, "bader_charge_e": -0.5, "bader_charges_e": {"C1": 0.01, "C5": 0.67, "O6": -1.36, "C7": -0.01, "C9": 0.57, "C10": 0.03, "O14": -1.36, "Si15": 1.11, "I16": -0.42}, "work_function_eV": {"clean": 4.84, "with_it": 4.13}, "d_band_centre_of_the_bonded_atoms_when_clean_eV": -2.06, "largest_move_of_a_slab_atom_Å": 0.17, "wavenumbers_cm-1": "85i 24 41 49 64 80 88 101 123 156 161 164 191 220 272 322 361 407 419 467 514 586 609 811 871 921 985 993 1001 1014 1143 1231 1297 1326 1343 1349 1403 1407 1421 1439 1519 2891 2916 2961 2966 3045 3048 3083", "structure_Å": "C1 0.00 0.00 3.00; H2 -0.42 0.43 2.08; H3 0.71 0.74 3.39; H4 -0.81 -0.16 3.72; C5 0.72 -1.26 2.66; O6 1.75 -1.13 1.86; C7 0.36 -2.49 3.25; H8 -0.34 -2.40 4.08; C9 0.76 -3.79 2.96; C10 0.42 -4.94 3.84; H11 -0.13 -4.64 4.74; H12 1.35 -5.45 4.15; H13 -0.17 -5.69 3.28; O14 1.43 -4.15 1.85; Si15 3.51 -3.87 1.20; I16 4.38 -2.76 3.27; Si(s) 2.02 -0.89 0.16; Si(s) 0.73 -4.21 0.13; Rh(s) 2.70 -3.05 -0.82; Rh(s) 4.68 -5.05 -0.42"}}, "run_times": ["a search for a fragment's poses with the learned potential PET-MAD (112 atoms): 1,337 s on 16 vCPUs (Intel Xeon).", "a search for a step's saddles with the learned potential PET-MAD (112 atoms): 1,777 s on 16 vCPUs (AMD EPYC).", "rev-vdW-DF2 search for a saddle and its ends in our DFT code, with the learned potential PET-MAD choosing the steps, 2 runs (112 atoms): 573 to 1,587 s each on 16 vCPUs (AMD EPYC).", "rev-vdW-DF2 relaxation of a slab in our DFT code (96 atoms): 34 s on 16 vCPUs (AMD EPYC).", "rev-vdW-DF2 single point on a slab in our DFT code, with a search for lower electronic states, 3 runs (96 to 112 atoms): 30 to 457 s each on 16 vCPUs (AMD EPYC).", "r²SCAN+rVV10 single point on a slab in our DFT code, with a search for lower electronic states, 2 runs (96 to 112 atoms): 138 to 191 s each on 16 vCPUs (AMD EPYC).", "optB88-vdW single point on a slab in our DFT code, with a search for lower electronic states, 2 runs (96 to 112 atoms): 26 to 129 s each on 16 vCPUs (AMD EPYC, Intel Xeon).", "RPBE single point on a slab in our DFT code, with a search for lower electronic states, 2 runs (96 to 112 atoms): 19 to 35 s each on 16 vCPUs (AMD EPYC).", "searches for saddles and their ends with a learned potential, and not DFT (112 atoms): 41 s on one shared H100.", "rev-vdW-DF2 force constants of an adsorbate by finite differences in our DFT code, 3 runs (112 atoms): 788 to 1,733 s each on 16 vCPUs (AMD EPYC, Intel Xeon)."]}